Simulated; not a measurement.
{"formula": "RuAl", "space_group": "Pm-3m", "property": "the elastic constants, and the bulk, shear and Young's moduli, in a hybrid", "method": {"name": "small strains in a hybrid, starting from the crystal as relaxed in HSEsol", "program": "dft", "run_in": "HSEsol", "in_general": "The crystal is strained slightly along each independent direction, in the hybrid that relaxed it and its own magnetic order. Each cell's atoms are relaxed on a coarse k-mesh, and r²SCAN's change of stress on a fine one corrects for that, except in a magnetic or correlated insulator, or where a strain nearly closes r²SCAN's gap. The moduli are Hill's means at 0 K. The DFT code relaxes the crystal and each strained cell's atoms, and gives the stresses. Our own scripts combine them and fit the constants."}, "caution": "Some of these results are doubtful; see the notes after them.", "structure": {"cell": {"a": 2.955}, "sites": [["Ru", "1a", 0, 0, 0], ["Al", "1b", 0.5, 0.5, 0.5]], "relaxed_in": "HSEsol", "starting_structure": "a measured one from the Crystallography Open Database"}, "values": {"bulk_modulus_in_GPa": 237, "shear_modulus_in_GPa": 122, "Young's_modulus_in_GPa": 313}, "notes_on_the_results": {"notes": ["The DFT code strained the relaxed crystal in HSEsol. Its largest moment is 0.19 μB. Its stresses are corrected for a coarse k-mesh by runs of r²SCAN. r²SCAN has next to no gap there, so that correction is rough.", "Elastic constants in GPa (atoms relaxed under strains of about 2%): C₁₁ = 375, C₁₂ = 167, C₄₄ = 136.", "A polycrystal, by Hill's mean: bulk modulus 237 GPa, shear modulus 122 GPa, Young's modulus 313 GPa, Poisson's ratio 0.28.", "With 2,916 k-points on the coarse mesh in place of 2,197, the bulk and shear moduli are 235 and 121 GPa, and single strains' stiffnesses move by up to 3%.", "Held at the hybrid's lattice and not its own, and with its atoms relaxed, r²SCAN gives a bulk modulus of 250 GPa and a shear modulus of 126 GPa."], "on_the_method": {"caveats": ["The DFT code strained the relaxed crystal in HSEsol. Its largest moment is 0.19 μB. Its stresses are corrected for a coarse k-mesh by runs of r²SCAN.", "r²SCAN has next to no gap there, so that correction is rough.", "With 2,916 k-points on the coarse mesh in place of 2,197, the bulk and shear moduli are 235 and 121 GPa, and single strains' stiffnesses move by up to 3%."]}}, "run_times": {"this_calculation": ["r²SCAN relaxation in a fixed cell for the elastic constants, 6 runs (2 atoms, 28×28×28 k-mesh, spin-polarised, 1 step): 6 to 53 s each on 16 vCPUs, summing to 2.4 min.", "HSEsol relaxation in a fixed cell for the elastic constants, 6 runs (2 atoms, 13×13×13 k-mesh, spin-polarised, 1 step): 69 s to 4.5 min each on 16 vCPUs, summing to 15 min.", "r²SCAN single point for the elastic constants, 9 runs (2 atoms): from 1 s (13×13×13 k-mesh) to 23 s (2,916 k-points, spin-polarised) on 4 vCPUs, summing to 93 s.", "r²SCAN single point for the elastic constants, 2 runs (2 atoms, 28×28×28 k-mesh, spin-polarised): 20 to 22 s each on 16 vCPUs (AMD EPYC).", "HSEsol single point for the elastic constants, 2 runs (2 atoms, 2,916 k-points): 2.7 min (spin-polarised) and 2.9 min on 16 vCPUs (AMD EPYC).", "Together these used 6.5 vCPU-hours."]}}